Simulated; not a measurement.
{"formula": "MnI2", "space_group": "P-3m1", "property": "relaxed structure and ground state", "method": {"name": "SCAN", "program": "VASP 6.6.1", "in_general": "The crystal is relaxed with density functional theory in VASP, a plane-wave PAW code, using SCAN, a meta-GGA functional, with spin. DFT starts from a learned potential's guess (PET-MAD or PET-OMat) where that lies near the starting structure, and from the starting structure too where the guess goes far. A few collinear magnetic orders are tried wherever a moment survives, and the relaxation keeps the starting symmetry unless such an order lowers it. All this is at 0 K, for perfectly ordered crystals, without zero-point energy, spin–orbit coupling, a Hubbard U or long-range dispersion forces. VASP gives the energies, forces and stresses, and our own optimiser moves the atoms and the cell, with the stress corrected for the finite cutoff.", "caveats": ["Spin–orbit coupling, which is left out, may narrow this gap. In our tests on 207 iodides, pooled over methods from PBE and r²SCAN to hybrids and G₀W₀, it took 0.2 eV off the gap in the median, and up to 0.5."]}, "structure": {"cell": {"a": 4.142, "c": 7.05}, "sites": [["Mn", "1a", 0, 0, 0], ["I", "2d", "1/3", "2/3", 0.2343]], "relaxed_in": "SCAN", "starting_structure": "a calculated one from the Materials Project", "before_relaxation": {"space_group": "P-3m1", "cell": {"a": 4.169, "c": 7.146}, "sites": [["Mn", "1a", 0, 0, 0], ["I", "2d", "1/3", "2/3", 0.2309]]}}, "values": {"volume_Å3_per_atom": 34.91, "density_g_per_cm3": 4.9, "formation_energy_eV_per_atom": -0.718, "band_gap_eV": 2.48, "least_direct_gap_eV": 2.52, "magnetic_order": "antiferromagnetic", "net_spin_moment_μB_per_formula_unit": 0.0, "largest_atomic_spin_moment_μB": 4.55}, "measured": ["Measured at an unlisted temperature: a = 4.160 Å and c = 6.820 Å (Wyckoff, Crystal Structures, volume 1, 1963; COD 9009110). The relaxed volume is 2.5% larger. Only the cell is compared, since that entry's coordinates are uncertain."], "notes_on_the_results": {"notes": ["Relaxed MnI₂: space group P-3m1, 3 atoms in the primitive cell, 34.91 Å³ per atom, 4.90 g/cm³", "Neighbours: Mn has 6 I at 2.91 Å [MnI₆ octahedron]. I has 3 Mn at 2.91 Å.", "The strongest bonds, judged by their lengths, form layers, and the shortest contact between those is I–I at 4.44 Å.", "Formation energy: −0.718 eV per atom, from antiferromagnetic δ-Mn (space group Im-3m, not its usual form) and solid I₂ (space group Cmce).", "Magnetism: antiferromagnetic, with no net moment. Spins are opposed in 2/3 of the Mn–Mn pairs at 4.14 Å. The spins form (110) layers 2.1 Å apart, two up and two down. The moments within atomic spheres, whose radii are about 0.4 of each atom's shortest bond and so grow with it, are Mn ±4.55 μB.", "This is the lowest state found from six collinear starts. On the structure relaxed from parallel spins, rougher runs with fewer k-points give the states these energies in meV per Mn, by the share of Mn–Mn pairs that are opposed: this order (2/3 at 4.15 Å, none at 7.07 Å and 1/3 at 7.19 Å), −2.4; 2/3 at 4.15 Å, all at 7.07 Å and 1/3 at 7.19 Å, −2.3; none at 4.15 Å, all at 7.07 Å and none at 7.19 Å, −1.4; 2/3 at 4.15 Å, none at 7.07 Å and 2/3 at 7.19 Å, −0.6; parallel, 0. With each relaxed and with the full k-points, this state lies 2.6 meV per Mn below parallel spins. The list leaves out further states, from −0.5 up.", "Band gap (SCAN): 2.48 eV, indirect. The least direct gap is 2.52 eV. That is in the zone of the magnetic cell, which is 4 times as large as the crystal's primitive cell and folds its bands. Spin–orbit coupling, which is left out, may narrow this gap. In our tests on 207 iodides, pooled over methods from PBE and r²SCAN to hybrids and G₀W₀, it took 0.2 eV off the gap in the median, and up to 0.5."]}, "run_times": {"this_calculation": ["VASP, SCAN single point, 8 runs (spin-polarised, light settings): from 67 s (3 atoms, 72 k-points) to 7.5 min (6 atoms, 36 k-points) on 4 vCPUs, summing to 31 min.", "VASP, SCAN single point, 2 runs (12 atoms, spin-polarised, light settings): 5.1 min (36 k-points) and 10 min (48 k-points) on 16 vCPUs (AMD EPYC).", "The learned potential PET-OMat, finite-difference Hessian to precondition DFT's relaxation, 5 runs: from 8 s to 9 s (both of those: 3 atoms) on 4 vCPUs, summing to 41 s.", "VASP, SCAN relaxation, 4 runs (spin-polarised): from 5.4 min (3 atoms, 288 k-points, 3 steps) to 15 min (6 atoms, 144 k-points, 4 steps) on 16 vCPUs, summing to 34 min.", "VASP, SCAN relaxation (12 atoms, 72 k-points, spin-polarised, 3 steps): 25 min on 32 vCPUs (Intel Xeon).", "VASP, SCAN single point with band energies (12 atoms, 72 k-points, bands at 123 k-points, spin-polarised): 34 min on 16 vCPUs (Intel Xeon).", "Together these used 37 vCPU-hours."]}}